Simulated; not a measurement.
{"formula": "CoVO4", "space_group": "C2/m", "property": "refractive index and optical absorption", "method": {"name": "r²SCAN+U by independent particles, moved to HSE06's gap, without excitons, local fields, phonons or spin–orbit coupling", "program": "dft"}, "notes": ["The onsets share the error of HSE06's gap. In our tests on eight compounds of Cr, Fe, Co or Ni without moments, HSE06's gap was always wider than the measured one, by 0.5 to 2.3 eV, about as much as it lay above plain r²SCAN's.", "Coordinates of k are in the reciprocal axes of the conventional cell.", "The remaining notes are on the crystal's structure and ground state.", "In a compound of low-spin Fe, Co or Ni without moments, the gap in r²SCAN+U can be too wide as well as too narrow."], "caution": "Some of these results are doubtful; see the notes after them.", "structure": {"cell": {"a": 11.616, "b": 3.671, "c": 6.273, "beta": 107.87}, "sites": [["Co", "4i", 0.2071, 0, 0.3221], ["V", "4i", 0.1023, 0, 0.7349], ["O", "4i", 0.0506, 0, 0.3465], ["O", "4i", 0.147, 0, 0.0087], ["O", "4i", 0.2604, 0, 0.6405], ["O", "4i", 0.3673, 0, 0.3121]], "relaxed_in": "r²SCAN+U (U = 2.3 eV on Co and 1 eV on V)", "starting_structure": "a calculated one from the Alexandria database"}, "values": {"refractive_index_at_long_wavelengths": 2.51, "electronic_permittivity": 6.3, "refractive_index_at_589_nm": 2.68, "refractive_index_at_589_nm_by_polarisation": {"at 32° from c": 2.57, "along b": 2.66, "at 50° from a": 2.79}, "birefringence_at_long_wavelengths": 0.181, "birefringence_at_589_nm": 0.219, "abbe_number": 12, "onset_of_direct_absorption_at_1_per_μm_eV": 3.32, "onset_above_band_gap_eV": 0.05, "onset_of_direct_absorption_at_10_per_μm_eV": 3.58, "direct_absorption_at_589_nm_per_μm": 0, "efficiency_of_an_ideal_solar_cell_0.5_μm_thick_by_direct_absorption_percent": 2.1}, "ground_state": {"method": "r²SCAN+U", "program": "dft", "energy_above_hull_meV_per_atom": 38, "magnetic_order": "none"}, "notes_on_the_results": {"notes": ["The shift to HSE06's gap, of 1.12 eV, is probably set by d or f levels. It would then be false for the other transitions, and this spectrum far from the real one.", "Every transition is moved up by 1.12 eV, which makes the least direct gap 3.29 eV, as in HSE06. The band gap in HSE06 is 3.27 eV, and without phonons nothing is absorbed between the two.", "The transition across r²SCAN+U's least direct gap, at a point near k = (0.55, 0.38, 0.22), is weak: its Kane energy 2|p|²/m is 0.06 eV, as a mean over polarisations. No transition at that point up to 3.0 eV higher has a mean Kane energy of 1 eV.", "Some polarisation reaches 1 per μm at 3.29 eV, and at 3.55 eV all of them do, a spread of 0.26 eV. The first polarisation lies along b and the last at 22° from c, 90° apart.", "Up to 10 eV, the mean ε₂, smoothed by 0.1 eV, has a peak of 9.7 at 5.1 eV.", "If this gap lies between the filled and the empty d levels of Co, HSE06 may overstate it, since in pyrite it sets such levels over 1 eV farther apart than GW does (Zhang and Jiang, 2021, Front. Chem. 9, 747972). The onsets would then be too high, and the index too low."], "on_the_method": {"known_error": "In our test on pyrite, in which so large a shift was set by d levels, this method put the edge of absorption over 1 eV too high."}}, "run_times": {"this_property": ["HSE06 single point with band energies (12 atoms, 72 k-points, bands at 7 k-points): 17 s on 16 vCPUs (AMD EPYC).", "r²SCAN+U single point with independent-particle optics (12 atoms, 288 k-points, 105 bands, k·p interpolation between the k-points): 97 s on 4 vCPUs (AMD EPYC).", "r²SCAN+U single point with independent-particle optics (12 atoms, 288 k-points, 1 k-point for the optics, 37 empty bands): 50 s on 4 vCPUs (AMD EPYC).", "Together these used 14 vCPU-minutes."]}}